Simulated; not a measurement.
{"formula": "BaNi2SbAs", "space_group": "P4/nmm", "property": "Mössbauer parameters", "of": {"nucleus": "121Sb"}, "method": {"name": "r²SCAN", "program": "dft", "known_error": "In our tests its isomer shifts missed 16 measured ones by 0.5 mm/s on average, and its quadrupole couplings missed 83 measured ones of various elements, three of them Sb's, by 10% in the median."}, "notes": ["The parameters are for atoms at rest. Velocities are for the γ ray of 37.13 keV. The coupling is eQVzz, for the ground level's tabulated quadrupole moment Q of −543 mb (Stone, IAEA, INDC(NDS)-0833, 2021).", "The isomer shift is against InSb, from the density at the nucleus by a straight line that is fitted to the measured shifts of 16 sites. In our tests that line put InSb itself at +0.47 mm/s, and not at zero. How well it ranks similar crystals hasn't been tested.", "Spin–orbit coupling is left out, which can move the gradients at and beside Sb. In our tests it moved some heavy elements' by next to nothing, and Bi's in Bi₂Se₃ by over half."], "values": {"sites": {"Sb": {"isomer_shift_mm_per_s": 1.25, "quadrupole_coupling_mm_per_s": -3.45, "Vzz_1e21_V_per_m2": 7.87, "asymmetry": 0, "Vzz_axis": "along c"}}}, "structure": {"origin_choice": 2, "cell": {"a": 4.47, "c": 10.268}, "sites": [["Ba", "2c", 0.25, 0.25, 0.2611], ["Ni", "2a", 0.75, 0.25, 0], ["Ni", "2c", 0.25, 0.25, 0.5949], ["Sb", "2c", 0.25, 0.25, 0.8764], ["As", "2b", 0.75, 0.25, 0.5]], "relaxed_in": "r²SCAN", "starting_structure": "a calculated one from the Open Quantum Materials Database"}, "ground_state": {"method": "r²SCAN", "program": "dft", "energy_above_hull_meV_per_atom": 93, "magnetic_order": "none"}, "notes_on_the_results": {"notes": ["By Löwdin's projections, Sb's valence shell holds 1.55 s and 3.70 p electrons, of which the p orbital along the axis of Vzz holds 1.21 electrons, and the two across it 1.25 each on average. These counts move charge from anions to cations, so they compare only between sites with like neighbours, and to about 0.03 electron. In our tests an imbalance of under 0.2 electron followed the gradient poorly. In a few test crystals an s electron was worth about −19 mm/s of shift, and a p electron +1."]}, "run_times": {"this_property": ["r²SCAN single point with electric field gradients, 2 runs (10 atoms): 17 s (968 k-points) and 38 s (1,960 k-points) on 16 vCPUs (Intel Xeon).", "r²SCAN single point (10 atoms, 432 k-points): 70 s on 4 vCPUs (Intel Xeon).", "Together these used 19 vCPU-minutes."]}}